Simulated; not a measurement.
{"formula": "RaPa(PO4)2", "space_group": "C2/c", "property": "effective masses", "method": {"name": "r²SCAN without spin–orbit coupling or phonons, as the bare bands' conductivity masses, averaged over each edge's carriers at 300 K", "program": "The DFT code and BoltzTraP2 26.3.1"}, "notes": ["A carrier's mass is the harmonic mean over directions.", "The distance to the next band is the least at one k-point, among the states within 0.1 eV of the edge.", "The moments are held in their order, which a real crystal may have lost at 300 K. Another order, even of nearly the same energy, can halve or double a heavy mass.", "Values are capped at 50 mₑ. A heavier mass is only rough, and the interpolation's noise can make it far too light.", "In reality an actinide's 5f bands are much changed by spin–orbit coupling and by correlation, which are left out, so the figures for any edge that is made of them are only a rough guide.", "Coordinates of k are in the reciprocal axes of the conventional cell.", "The remaining notes are on the crystal's structure and ground state.", "Nearly all the compounds of Ra from which the hull is built are copies of like elements' compounds, so a missing competing phase is likelier than usual.", "Few compounds of Pa have been made, so a missing competing phase is likelier than usual.", "A partly filled 5f shell has several states in r²SCAN, and a calculation can end in one that is up to 0.1 eV per atom above the lowest, with another gap and another ranking of the magnetic orders.", "r²SCAN puts the filled 5f levels of protactinium too high and the empty ones too low, so the real gap may be much wider than r²SCAN's, as it was by 1.5 to 2 eV in our tests of three dioxides.", "With spin–orbit coupling a gap in r²SCAN is usually too narrow, so it needn't be nearer the real one than the gap without.", "r²SCAN can choose the wrong magnetic order, or give one to a crystal that really has none."], "caution": "Some of these results are doubtful; see the notes after them.", "values": {"electron_mass_mₑ": "over 50", "electron_masses_by_direction_mₑ": {"along b": "over 50", "at 3° from [10−1]": "over 50", "at 21° from [101]": "over 50"}, "electron_density_of_states_mass_mₑ": 37, "effective_density_of_conduction_states_at_300_K_per_cm3": 5.7e+21, "conduction_bottom_at": "zone-boundary point k = (0.5, 0.5, −0.5)", "distance_to_the_next_conduction_band_of_its_spin_eV": 0.0, "hole_mass_mₑ": "over 50", "hole_masses_by_direction_mₑ": {"along c": "over 50", "along b": "over 50", "normal to the bc plane": "over 50"}, "hole_density_of_states_mass_mₑ": 29, "effective_density_of_valence_states_at_300_K_per_cm3": 4e+21, "valence_top_at": "zone-boundary point k = (0.5, 0.5, 0)", "distance_to_the_next_valence_band_of_its_spin_eV": "over 3"}, "structure": {"cell": {"a": 13.041, "b": 5.427, "c": 9.583, "beta": 102.79}, "sites": [["Ra", "4c", 0.25, 0.25, 0], ["Pa", "4e", 0, 0.1853, 0.25], ["P", "8f", 0.0883, 0.2606, 0.6113], ["O", "8f", 0.0274, 0.1845, 0.9095], ["O", "8f", 0.1074, 0.4851, 0.184], ["O", "8f", 0.1222, 0.2766, 0.4671], ["O", "8f", 0.1503, 0.0547, 0.7056]], "relaxed_in": "r²SCAN", "starting_structure": "a guess, made by putting other elements into another crystal's structure, with its cell estimated from like compounds, by learned potentials and a fit to DFT's volumes"}, "ground_state": {"method": "r²SCAN", "program": "dft", "energy_above_hull_meV_per_atom": 0, "magnetic_order": "antiferromagnetic", "kind_of_order_is_decided_in_this_method": false}, "notes_on_the_results": {"notes": ["The conduction band comes within 0.02 eV of its bottom at the zone-boundary point k = (0.5, 0.5, 0) too.", "Electrons, whose edge lies at the zone-boundary point k = (0.5, 0.5, −0.5): 68 mₑ along b, 730 at 3° from [10−1] and 1100 at 21° from [101], with a harmonic mean of 180. Their band comes within 0.02 eV of that edge at the zone-boundary point k = (0.5, 0.5, 0), where the gap counts as direct. Their density-of-states mass, with all bands and valleys, is 37.1 mₑ. At the edge's own wavevector, the next band of its spin lies 0.03 eV higher. Among the states within 0.1 eV of the edge, that vertical distance falls to zero.", "Holes, whose edge lies at the zone-boundary point k = (0.5, 0.5, 0): 260 mₑ along c, 370 along b and 6700 normal to the bc plane, with a harmonic mean of 450. Their density-of-states mass, with all bands and valleys, is 29.4 mₑ. At the edge's own wavevector, the next band of its spin lies 3.66 eV lower. Among the states within 0.1 eV of the edge, that vertical distance falls to about 3.50 eV.", "HSE06 puts a band edge in another valley, so the masses may differ from these.", "The gap of these bands, 1.18 eV, is well under HSE06's, 3.36, so their edges may be other states than the real ones, or have other shapes.", "The remaining notes are on the crystal's structure and ground state.", "The ground state's moments on protactinium are the spins alone, without the orbital moments that spin–orbit coupling brings. The real moments on protactinium, and their order, may be quite different, or they may vanish.", "The magnetic order is undecided, since the lowest states are too close to rank with confidence.", "The gap depends on the order: in r²SCAN and on the same k-points, another state, with a net moment of 1.0 μB per formula unit, has a gap that is 0.11 eV narrower."], "on_the_method": {"known_error": "We have no test on magnets or on bands as narrow as its electrons' and holes', whose masses depend strongly on the functional, and whose real carriers often hop as small polarons."}}, "run_times": {"this_property": ["r²SCAN single point with band energies, 5 runs (24 atoms, 120 k-points, spin-polarised): from 74 s (bands at 57 k-points) to 9.2 min (bands at 320 k-points) on 16 vCPUs, summing to 23 min.", "BoltzTraP2, band interpolation and Boltzmann transport (24 atoms, 16 bands, 57 irreducible k-points): 6 s on 4 vCPUs (AMD EPYC).", "Together these used 6.2 vCPU-hours."]}}